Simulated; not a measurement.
{"formula": "Mo2Cr3B4", "space_group": "P2_1/c", "property": "magnetic ground state among collinear orders", "method": {"name": "r²SCAN", "program": "dft", "known_error": "On metals of V to Ni other than oxides and halides in our tests, it told rightly whether a magnet has a net moment or is an antiferromagnet in 82 of 96, made strong magnets' net moments 14% too large on average, and gave moments to 13 of 22 that have no magnetic order. Its competing phases and elements may have used any of our builds. Put on one zero, their energies agreed within 0.13 meV per atom in nine of ten, but about one magnetic run in fifty ended in another state."}, "notes": ["The moments are spins alone, and a site's is that within a sphere whose radius is about 0.4 of its atom's shortest bond.", "A label such as Cr1 counts that element's sites, in the structure's order.", "r²SCAN puts the magnetic metals Cr, Fe and Co too low in energy beside many of their compounds, so one that has been made can seem unstable, most of all where that element is among its competing phases.", "Plain r²SCAN's moments in the antiferromagnetic metals that we tested were about right where the measured ones are large, but 1 to 2 μB too high where those are about 2 μB or less. Plain r²SCAN also gives moments, small or large, to many metals that have no magnetic order."], "caution": "Some of these results are doubtful; see the notes after them.", "values": {"magnetic_order": "antiferromagnetic", "kind_of_order_is_decided_in_this_method": false, "net_moment_μB_per_formula_unit": 0.0, "site_moments_μB": {"Cr1": [0.81, -0.81], "Cr2": [0.27, -0.27]}, "list_of_orders": [{"order": "the ground state's order (spins opposed in none of the Cr1–Cr2 pairs at 2.46 Å, all at 2.50 Å and all of the Cr1–Cr1 pairs at 3.98 Å)", "energy_meV_per_magnetic_atom": -4.4}, {"order": "parallel spins (0.2 μB on Cr)", "energy_meV_per_magnetic_atom": -2.7}, {"order": "spins opposed in all of the Cr1–Cr1 pairs at 3.98 Å (0.7 μB on only 1/3 of the Cr)", "energy_meV_per_magnetic_atom": -2.7}, {"order": "no moments", "energy_meV_per_magnetic_atom": 0}]}, "structure": {"cell": {"a": 5.646, "b": 5.679, "c": 5.584, "beta": 106.9}, "sites": [["Mo", "4e", 0.3036, 0.1715, 0.4148], ["Cr", "2a", 0, 0, 0], ["Cr", "4e", 0.2522, 0.6793, 0.2487], ["B", "4e", 0.0023, 0.1151, 0.616], ["B", "4e", 0.4244, 0.5342, 0.6184]], "relaxed_in": "r²SCAN", "starting_structure": "a guess, made by putting other elements into another crystal's structure, and relaxing or resizing it with learned potentials"}, "ground_state": {"method": "r²SCAN", "program": "dft", "energy_above_hull_meV_per_atom": 11}, "notes_on_the_results": {"notes": ["By their coarse meshes of k-points, the list's energies can be several meV off.", "The magnetic order is undecided, since the lowest states are too close to rank with confidence. One of them has a net moment of 0.6 μB per formula unit, and the values are for another. Spins are opposed in all of the Cr1–Cr1 pairs at 3.98 Å and in none at 5.58 Å. The spins form alternating (1 0 −2) layers, 2.7 Å apart. DFT often gives a metal weak moments that the real one lacks, so this one's may not be real.", "This is the lowest state found from 25 collinear starts. The list's distances and energies, per magnetic atom, are from rougher runs with fewer k-points, on the structure relaxed from parallel spins. With the full k-points, and relaxed only where that promised a gain, this state lies 7.2 meV per magnetic atom below parallel spins. The atoms that count as magnetic here are 1/3 of the Cr."]}}